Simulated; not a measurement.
{"formula": "TiB2", "space_group": "P6/mmm", "property": "the elastic constants, and the bulk, shear and Young's moduli", "method": {"name": "small strains, starting from the crystal as relaxed in revPBE", "program": "our DFT code", "run_in": "revPBE", "as_run": ["Our DFT code strained the relaxed crystal, in revPBE."], "in_general": "The cell is strained slightly along each independent direction, its atoms are relaxed, and the elastic constants are read from the stresses, in the ground state's own method and magnetic order. The moduli are Hill's means for a dense polycrystal at 0 K. They say how a perfect crystal gives at first, and nothing of when it yields or breaks. Our DFT code, VASP or ABINIT gives the forces and stresses, and our own scripts fit the constants to them. Outside our DFT code they also relax the atoms, and they correct VASP's stress for its cutoff."}, "notes": ["Our DFT code strained the relaxed crystal, in revPBE."], "structure": {"cell": {"a": 3.045, "c": 3.241}, "sites": [["Ti", "1a", 0, 0, 0], ["B", "2d", "1/3", "2/3", 0.5]], "relaxed_in": "revPBE", "starting_structure": "a measured one from the Crystallography Open Database"}, "values": {"bulk_modulus_in_GPa": 245, "shear_modulus_in_GPa": 248, "Young's_modulus_in_GPa": 557}, "notes_on_the_results": {"notes": ["Elastic constants in GPa (atoms relaxed under strains of about 2%, x along a and y in the plane of a and b): C₁₁ = 631, C₁₂ = 66.0, C₁₃ = 99.9, C₃₃ = 433, C₄₄ = 248.", "A polycrystal, by Hill's mean: bulk modulus 245 GPa, shear modulus 248 GPa, Young's modulus 557 GPa, Poisson's ratio 0.12."]}, "run_times": {"this_calculation": ["Our DFT code, revPBE relaxation in a fixed cell for the elastic constants, 2 runs (3 atoms, 13,248 k-points, 1 step): 3 s each on 4 vCPUs (AMD EPYC).", "Our DFT code, revPBE relaxation in a fixed cell for the elastic constants, 2 runs (3 atoms, 13,248 k-points, 3 steps): 35 to 38 s each on 16 vCPUs (AMD EPYC).", "Together these used 20 vCPU-minutes."]}}